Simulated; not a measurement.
{"step": "H in the N vacancy → the vacancy + H on a nearby anion, in a cell of charge +2", "site": "a vacancy of N", "place": "6.1 Å into the Al₀.₂₅Ga₀.₇₅N from interface 2, the N face, (000-1), of Al₀.₂₅Ga₀.₇₅N under Al₂O₃", "stack": "Al₂O₃ on Al₀.₂₅Ga₀.₇₅N(0001)", "series": ["the reactions of one N vacancy (at N65, a vacancy of N) in a stack of Al₂O₃ on Al₀.₂₅Ga₀.₇₅N(0001), by the reagent", "the step H in the N vacancy → the vacancy + H on a nearby anion, in a cell of charge +2, at the N vacancy of Al₀.₂₅Ga₀.₇₅N in a stack of Al₂O₃ on Al₀.₂₅Ga₀.₇₅N(0001), by its depth at interface 1, the Ga face, (0001), of Al₀.₂₅Ga₀.₇₅N under Al₂O₃"], "model": "The clean cell has 285 atoms and is 11.5 × 11.5 Å in the plane. It repeats 13 Å of Al₀.₂₅Ga₀.₇₅N and 11 Å of amorphous Al₂O₃, with no vacuum. The cell is a periodic stack of 13 Å of Al₀.₂₅Ga₀.₇₅N(0001), at GaN's r²SCAN lattice in the plane, and 11 Å of amorphous Al₂O₃, of about 3.2 g/cm³. The alloy's Al atoms lie at random, while its band edges are those of an ordered crystal. The channel's two faces have 12 N–Al, 10 Ga–O, 4 Al–O, 3 N–H and 1 Ga–H bonds. The film has just enough oxygen to close every shell. The learned potentials NEP89 and PET-MAD melted the film and cooled it over about 110 ps, with restraints that kept the faces' chosen bonds, the layers and a small dipole, and hindered its crystallising. It was chosen from several such quenches for a clean gap and a weak field in the channel, in r²SCAN, as Al₂O₃ on GaN(0001), whose elements were then changed. r²SCAN made and undid 24 defects in it, to let it settle, and relaxed its atoms and its period. A real interface has many local structures, and this is only one model. The disorder of so small a cell leaves a built-in field of about 0.6 V/nm in the film, in HSE06, which shifts its levels with depth. The Al₂O₃ has partly ordered, following the crystal, with its O in five planes, so it is no true glass, though its band edges are taken as the glass's.", "method": "Plane-wave PAW DFT in our DFT code, with waves that fade out about a cutoff of 510 eV and end at 561, the one k-point (¼, ¼, ¼) and 0.01 eV of Gaussian smearing. A model of springs sketched routes for this step, with its possible partners and the sides from which they meet. A learned potential followed those, and proposed 4 routes. The meta-GGA r²SCAN took a single point at each one's top, and relaxed the ends of each, with all atoms free in a fixed lattice. It ran a climbing-image nudged elastic band of five inner images on 3 of them, and the one with about the lowest top is given, with a preference for the named bonds and for low ends. The screened hybrid HSE06 then relaxed that route's ends and band again. The values in the double range-separated hybrid HISS are single points on HSE06's structures. A charge's periodic images are removed by this study's own solution of Komsa and Pasquarello's model for layered dielectrics. A band edge is the bulk's in the same functional, lined up by the potential in its layer. Every functional's start, top and end were solved with a search for lower electronic states. This is one step at one site of one model, and another mechanism can be lower. The energies have no vibrations, tunnelling or temperature.", "known_errors": "Against 10 measured activation energies of H₂'s reaction with dangling bonds and of the H's loss, with zero-point terms, HSE06 was 0.35 eV off on average (16% of their size). That missed our marks, but beat predicting no change between like cases. The others' mean misses were: HISS 0.36 eV (17%), r²SCAN 0.39 eV (18%). At the Si and Ge of a channel, its barriers counted from H₂ in the gas were on average 0.33 eV too low (21%), and its energies to free an H atom 0.48 eV too high (18%). Some of the measured barriers count from H₂ dissolved in the oxide, which could move that first error by 0.1 eV (6%) either way. Those are all in Si, SiGe, SiC or SiO₂, and no other material's, passivant's or step's energy was checked. In 162 cases drawn at random, a wider search from another seed found a top over 0.1 eV lower in r²SCAN for 11, by up to 1.05 eV (65% of its barrier). In 124 cases, VASP's r²SCAN barrier on the same structures differed by 0.01 eV on average (0.9%).", "notes": ["In r²SCAN another route's end, with the products placed otherwise, lies 0.26 eV under this one's, so the barrier from there is that much higher."], "conventions": "The reaction energy is the end's less the start's. Each is this route's own local minimum, with the reactants or the products side by side, and their lowest form can lie well under it. Atoms keep their numbers in the clean stack, but for added ones and the site's own H, which follow those, and z runs across the layers. Each near atom is given in one periodic image, so a bond may cross the cell's edge. An IAO charge is an atom's charge in our DFT code's intrinsic atomic orbitals. This thin cell's gap is wider than the bulk's, so it can hold a carrier on atoms that it would leave in a thick layer.", "bonds_in_HSE06": {"broken": ["N62–Ga80"], "formed": ["N62–H286"]}, "barrier_eV": {"HSE06": 2.27, "HISS": 2.55, "r²SCAN": 2.24}, "reverse_barrier_eV": {"HSE06": 0.83, "HISS": 0.94, "r²SCAN": 0.72}, "reaction_energy_eV": {"HSE06": 1.44, "HISS": 1.61, "r²SCAN": 1.52}, "agreement_of_the_functionals": {"spread_of_the_barrier": "0.31 eV, or 14% of HSE06's barrier", "all_give_the_reaction_energy_one_sign": true}, "paths": {"HSE06": {"distance_along_it_angstrom": [0.0, 0.39, 0.8, 1.31, 1.7, 2.12, 2.56], "uncorrected_energy_eV": [0.0, 0.08, 0.43, 1.48, 2.27, 1.57, 1.43], "lengths_angstrom": {"N62–Ga80": [1.99, 1.98, 1.96, 2.0, 2.19, 2.4, 2.38], "N62–H286": [3.0, 2.78, 2.46, 1.94, 1.46, 1.06, 1.04], "Al83–H286": [1.98, 1.94, 1.87, 1.79, 1.77, 1.89, 2.1]}}, "r²SCAN": {"distance_along_it_angstrom": [0.0, 0.38, 0.8, 1.3, 1.69, 2.08, 2.53], "uncorrected_energy_eV": [0.0, 0.07, 0.45, 1.49, 2.23, 1.66, 1.51], "lengths_angstrom": {"N62–Ga80": [1.99, 1.98, 1.96, 2.01, 2.2, 2.4, 2.38], "N62–H286": [3.0, 2.78, 2.44, 1.93, 1.46, 1.06, 1.04], "Al83–H286": [1.98, 1.94, 1.86, 1.78, 1.76, 1.87, 2.09]}}}, "hydrogen's_vibrations_in_r²SCAN": {"moving_atoms_with_all_others_held": ["H286"], "harmonic_modes_per_cm": {"start": [654, 701, 840], "top": ["1341i", 830, 1472], "end": [793, 898, 3068]}, "zero_point_energy_to_add_eV": {"barrier": {"H": 0.007, "D": 0.005}, "reverse_barrier": {"H": -0.152, "D": -0.108}, "reaction_energy": {"H": 0.159, "D": 0.112}}}, "rates": {"about": "Estimates as (kT/h) exp(−barrier/kT), with any zero-point term above, and with no entropy or tunnelling. They are for atoms that already lie as at that end, so the supply of a reactant isn't in them. A barrier under 0.15 eV has none, nor has a path with no top between its ends, or an end that is held or that lies over a dip. The isotope ratio is from the harmonic partition functions of the modes above. An error of 0.1 eV is a factor of 18 at 125 °C, and of 6 at 400 °C.", "forward at 125 °C": {"log10_per_second": {"HSE06": -15.9, "HISS": -19.4, "r²SCAN": -15.5}, "spread_in_decades": 3.9, "rate_over_that_with_D_for_every_moving_H": 1.1}, "forward at 400 °C": {"log10_per_second": {"HSE06": -3.9, "HISS": -6.0, "r²SCAN": -3.7}, "spread_in_decades": 2.3, "rate_over_that_with_D_for_every_moving_H": 1.3}, "reverse at 125 °C": {"log10_per_second": {"HSE06": 4.3, "HISS": 2.9, "r²SCAN": 5.7}, "spread_in_decades": 2.8, "rate_over_that_with_D_for_every_moving_H": 3.9}, "reverse at 400 °C": {"log10_per_second": {"HSE06": 8.1, "HISS": 7.2, "r²SCAN": 8.9}, "spread_in_decades": 1.7, "rate_over_that_with_D_for_every_moving_H": 2.3}}, "electrons_in_HSE06": {"gap of Al₀.₂₅Ga₀.₇₅N, eV": 3.71, "start": {"iao_charges": {"H286": -0.19, "Al83": 1.04, "Ga50": 0.84, "Ga76": 0.84, "Ga79": 0.86, "N62": -0.96}, "localised orbitals over the valence edge of Al₀.₂₅Ga₀.₇₅N": [{"eV": 3.5, "spin": "both", "filling": 0.0, "largest_shares": {"Ga79": 0.17, "H286": 0.17, "Ga76": 0.08, "N64": 0.06}}]}, "top": {"iao_charges": {"H286": 0.15, "Al83": 1.0, "Ga50": 0.68, "Ga76": 0.7, "Ga79": 0.82, "N62": -0.91}, "localised orbitals over the valence edge of Al₀.₂₅Ga₀.₇₅N": [{"eV": -0.43, "spin": "both", "filling": 1.0, "largest_shares": {"H286": 0.15, "N62": 0.13, "Ga76": 0.07, "Ga50": 0.07}}, {"eV": 2.58, "spin": "both", "filling": 0.0, "largest_shares": {"Ga79": 0.23, "H286": 0.15, "N62": 0.09, "Ga80": 0.06}}]}, "end": {"iao_charges": {"H286": 0.29, "Al83": 0.96, "Ga50": 0.68, "Ga76": 0.68, "Ga79": 0.69, "N62": -0.92}, "localised orbitals over the valence edge of Al₀.₂₅Ga₀.₇₅N": [{"eV": -0.44, "spin": "both", "filling": 1.0, "largest_shares": {"Ga79": 0.11, "Ga76": 0.1, "Ga50": 0.1, "Al83": 0.09}}, {"eV": 3.29, "spin": "both", "filling": 0.0, "largest_shares": {"Ga79": 0.19, "Ga76": 0.09, "H286": 0.08, "Ga50": 0.06}}]}}, "ends_in_HSE06": {"start": [{"atom": "H286", "bonds_angstrom": {}}, {"atom": "Al83", "bonds_angstrom": {"N69": 1.849, "N98": 1.852, "N62": 1.852}, "bond_angles_degrees": [112.7, 114.8, 115.8]}, {"atom": "Ga50", "bonds_angstrom": {"N38": 1.88, "N31": 1.884, "N34": 1.888}, "bond_angles_degrees": [115.3, 116.6, 117.0]}, {"atom": "Ga76", "bonds_angstrom": {"N61": 1.894, "N75": 1.895, "N91": 1.896}, "bond_angles_degrees": [114.2, 115.3, 116.3]}, {"atom": "Ga79", "bonds_angstrom": {"N94": 1.882, "N74": 1.882, "N64": 1.888}, "bond_angles_degrees": [114.4, 116.1, 117.7]}, {"atom": "N62", "bonds_angstrom": {"Al83": 1.852, "Al47": 1.926, "Ga77": 1.967, "Ga80": 1.988}, "bond_angles_degrees": [104.1, 107.0, 107.4, 111.2, 112.0, 114.5]}], "end": [{"atom": "H286", "bonds_angstrom": {"N62": 1.035}}, {"atom": "Al83", "bonds_angstrom": {"N69": 1.837, "N98": 1.84, "N62": 1.92}, "bond_angles_degrees": [112.7, 113.7, 115.2]}, {"atom": "Ga50", "bonds_angstrom": {"N34": 1.917, "N31": 1.923, "N38": 1.935}, "bond_angles_degrees": [109.4, 111.7, 112.7]}, {"atom": "Ga76", "bonds_angstrom": {"N75": 1.932, "N91": 1.933, "N61": 1.952}, "bond_angles_degrees": [109.0, 111.3, 111.7]}, {"atom": "Ga79", "bonds_angstrom": {"N74": 1.927, "N94": 1.93, "N64": 1.942}, "bond_angles_degrees": [109.3, 110.2, 111.8]}, {"atom": "N62", "bonds_angstrom": {"H286": 1.035, "Al83": 1.92, "Al47": 2.014, "Ga77": 2.069}, "bond_angles_degrees": [76.5, 78.4, 84.7, 115.9, 116.7, 118.4]}]}, "near_atoms_in_HSE06_angstrom": {"start": {"H286": [-0.72, -1.28, 0.32], "N62": [1.35, 0.89, 0.21], "Al83": [1.11, -0.8, 0.93], "Ga50": [-0.79, -1.37, -1.9], "Ga76": [-2.3, 0.06, 1.0], "Ga77": [0.06, 2.19, 0.93], "Al47": [1.4, 0.94, -1.71], "N61": [-1.73, 1.72, 0.27], "N38": [0.96, -0.81, -2.3], "Ga46": [-1.68, 1.71, -1.7], "N98": [0.95, -0.88, 2.78], "N69": [2.23, -2.1, 0.25], "N31": [-2.14, -0.1, -2.27], "N32": [0.1, 2.16, -2.34], "N91": [-2.1, -0.07, 2.88], "Ga54": [2.28, -2.13, -1.7], "Ga80": [3.15, 1.44, 0.87], "Ga79": [-1.32, -3.42, 0.98], "Ga107": [1.35, 0.93, 3.5], "N34": [-1.21, -3.18, -2.23], "N35": [3.12, 1.38, -2.36], "Ga82": [1.84, -3.91, 0.89], "N94": [-1.25, -3.17, 2.84], "Ga87": [4.05, -1.62, 0.88], "Al114": [2.26, -2.11, 3.45]}, "top, those over 0.1 Å from the start": {"H286": [0.0, 0.0, 0.0], "N62": [1.2, 0.81, 0.18], "Al83": [1.15, -0.89, 1.0], "Ga50": [-0.79, -1.32, -1.71], "Ga76": [-2.18, -0.01, 0.92]}, "end, those over 0.1 Å from the start": {"H286": [0.2, 0.6, -0.2], "N62": [1.15, 0.81, 0.16], "Al83": [1.03, -0.93, 0.96], "Ga50": [-0.81, -1.39, -1.68], "Ga76": [-2.17, -0.08, 0.94], "Ga77": [-0.01, 2.3, 1.0], "Al47": [1.42, 0.93, -1.84], "Ga80": [3.3, 1.48, 0.92], "Ga79": [-1.28, -3.18, 0.9]}}, "other_routes_in_r²SCAN": ["It came to the given one's energies again.", "Its top lies 0.09 eV over the given one's."], "run_times": ["r²SCAN relaxation in our DFT code (285 atoms): 55 s on 16 vCPUs (AMD EPYC).", "r²SCAN single point with a search for lower states in our DFT code, 4 runs (285 atoms): 111 to 191 s each on 16 vCPUs (AMD EPYC, Intel Xeon).", "sketches of the reaction's routes from a model of springs: 5 s on 2 vCPUs (AMD EPYC).", "searches for saddles and their ends with a learned potential, and not DFT (285 atoms): 80 s on one shared H100.", "r²SCAN single point in our DFT code, 4 runs (285 atoms): 54 to 137 s each on 16 vCPUs (AMD EPYC, AMD EPYC 9755, Intel Xeon).", "r²SCAN relaxation of a reaction's end in our DFT code, 8 runs (285 atoms): 68 to 259 s each on 16 vCPUs (AMD EPYC, AMD EPYC 9755, Intel Xeon).", "r²SCAN elastic band in our DFT code, 3 runs (285 atoms): 577 to 1,096 s each on 16 vCPUs (AMD EPYC, AMD EPYC 9R45, Intel Xeon 6975P-C).", "HSE06 relaxation in our DFT code (285 atoms): 322 s on 16 vCPUs (AMD EPYC).", "HSE06 single point with a search for lower states in our DFT code (285 atoms): 36 s on one H200.", "HSE06 relaxation of a reaction's end in our DFT code, 2 runs (285 atoms): 241 to 417 s each on 16 vCPUs (AMD EPYC, Intel Xeon).", "HSE06 elastic band in our DFT code (285 atoms): 4,804 s on 32 vCPUs (Intel Xeon).", "HSE06 single point with a search for lower states in our DFT code, 3 runs (285 atoms): 36 to 39 s each on one H100.", "HISS single point with a search for lower states in our DFT code, 3 runs (285 atoms): 52 to 54 s each on one H100.", "HISS single point with a search for lower states in our DFT code (285 atoms): 59 s on one H200.", "r²SCAN displacements of hydrogen in our DFT code, 3 runs (285 atoms): 152 to 516 s each on 16 vCPUs (AMD EPYC, Intel Xeon)."]}